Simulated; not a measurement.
{"formula": "MgAg4Al", "space_group": "Amm2", "property": "orbital make-up of the electronic states", "method": {"name": "r²SCAN, with Löwdin's projections of the states", "program": "our DFT code", "known_error": "In our tests on 61 crystals, our DFT code and VASP agreed within 0.05 eV on a centre and 1 point on a share nine times in ten, but another choice of orbitals often changes a share by 10 to 60% of itself, and typically moves a centre by 0.1 eV, or by 0.3 for an early metal's d and 0.7 for a metal's p."}, "notes": ["Our DFT code projects the states on free atoms' orbitals, made orthogonal by Löwdin's method, and our own script averages over energy, so counts and shares are approximate.", "A shell's centre is the mean energy of the middle 80% of its filled states, over all its element's atoms, and its marks are the means around their 10% and 90% points. Its count includes its share of the bonds, so a formally empty shell has one too.", "Energies are from the Fermi level, and states are counted down to −12 eV, or −17 for Al 3p. A shell may have gaps between its marks, so its centre is a mean and needn't be a level. Weight in a distant band can pull a mark far out, and the centre too.", "Densities of states are of both spins, and are converged to about 5%, except beside narrow peaks and in dips. Those at the Fermi level are averaged over about 0.1 eV, so beside a steep edge they take in its tail."], "caution": "Some of these results are doubtful; see the notes after them.", "structure": {"cell": {"a": 4.168, "b": 3.919, "c": 12.501}, "sites": [["Mg", "2a", 0, 0, 0], ["Ag", "2a", 0, 0, 0.3314], ["Ag", "2a", 0, 0, 0.6643], ["Ag", "2b", 0.5, 0, 0.1649], ["Ag", "2b", 0.5, 0, 0.4887], ["Al", "2b", 0.5, 0, 0.822]], "relaxed_in": "r²SCAN", "starting_structure": "a calculated one from the Alexandria database"}, "values": {"filled_shells": {"Ag 4d": {"electrons_per_atom": 9.8, "centre_eV": -5.34, "lower_mark_eV": -6.5, "upper_mark_eV": -4.1}, "Al 3p": {"electrons_per_atom": 2.8, "centre_eV": -3.41, "lower_mark_eV": -6.7, "upper_mark_eV": -0.5}}, "states_at_the_fermi_level_per_eV_per_atom": 0.28, "mean_states_per_eV_per_atom_in_ranges_from_the_fermi_level": {"−1.5 to 0 eV": 0.28, "−0.3 to 0 eV": 0.28, "0 to 0.3 eV": 0.27, "0 to 1.5 eV": 0.25}, "shares_at_the_fermi_level_percent": {"Al 3p": 35, "Ag 4d": 11, "the rest": 54}, "states_at_the_fermi_level_per_eV_per_atom_of_its_element": {"Ag 4d": 0.045, "Al 3p": 0.59}}, "ground_state": {"method": "r²SCAN", "program": "our DFT code", "energy_above_hull_meV_per_atom": 23, "magnetic_order": "none"}, "notes_on_the_results": {"notes": ["Within 1.5 eV of the Fermi level the density of states, per eV and atom and averaged over about 0.1 eV, is highest (0.30) at −1.15 eV. Within 1.5 eV of the Fermi level it is lowest (0.24) at +0.95 eV.", "The rest of the states lies in shells that aren't named, such as most elements' outer s, or in no orbital, as between the atoms. At the Fermi level it is so large that the named shells are a poor description. Most metals' empty p shells aren't projected on, so their neighbours' counts and shares take in part of that weight.", "The remaining notes are on the crystal's structure and ground state.", "The crystal's relaxation moved far from the starting structure."]}, "run_times": {"this_property": ["Our DFT code, r²SCAN single point with density of states (6 atoms, 900 k-points, 5,184-point k-mesh for the density of states): 35 s on 16 vCPUs (AMD EPYC)."]}}